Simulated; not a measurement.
{"formula": "Y6MnSi2S14", "space_group": "P3", "property": "piezoelectric response", "method": {"name": "r²SCAN, from the Berry phases and stresses of strained cells, the Born charges and the vibrations at Γ, at 0 K, with those charges from Berry phases, and with the electronic permittivity in PBEsol+U (U = 3.9 eV on Mn), in its magnetic order and averaged over that order's domains", "program": "dft", "known_error": "In our tests of r²SCAN on three crystals like wurtzite, d₃₃ was 2 to 20% from the measured one, and a soft crystal's coefficients, or those whose electrons' and atoms' parts largely cancel, can be much further off; none of those tests was on a magnet."}, "notes": ["The coefficients are the independent ones of one structural domain, in Voigt's notation, with x along a and y in the plane of a and b. e is for a held strain, and d for a free crystal. Both change sign in the inverted crystal.", "The remaining notes are on the crystal's structure and ground state.", "r²SCAN can choose the wrong magnetic order, or give one to a crystal that really has none."], "caution": "The crystal's structure or ground state is in some doubt; see the notes after the results.", "structure": {"cell": {"a": 9.864, "c": 5.675}, "sites": [["Y", "3d", 0.1296, 0.3573, 0], ["Y", "3d", 0.3586, 0.229, 0.5053], ["Mn", "1a", 0, 0, 0.2815], ["Si", "1b", "1/3", "2/3", 0.4115], ["Si", "1c", "2/3", "1/3", 0.9192], ["S", "1b", "1/3", "2/3", 0.7812], ["S", "1c", "2/3", "1/3", 0.2883], ["S", "3d", 0.0909, 0.2503, 0.527], ["S", "3d", 0.1066, 0.5841, 0.2637], ["S", "3d", 0.2498, 0.1569, 0.0433], ["S", "3d", 0.5222, 0.1069, 0.77]], "relaxed_in": "r²SCAN", "starting_structure": "a calculated one from the Materials Project"}, "values": {"largest_longitudinal_e_C_per_m2": 1.9, "largest_longitudinal_d_pC_per_N": 48.9, "largest_shear_d_pC_per_N": 53.9, "size_of_hydrostatic_d_pC_per_N": 9.4, "largest_longitudinal_g_mV_m_per_N": 165, "largest_thickness_coupling_k2_percent": 18.4, "largest_shear_thickness_coupling_k2_percent": 21.7, "largest_clamped_film_e31f_C_per_m2": 1.78, "largest_harvesting_figure_GPa": 13.7, "e_C_per_m2": {"e11": 0.0, "e14": 0.05, "e15": 0.24, "e22": 0.0, "e31": 0.47, "e33": -1.9}, "d_pC_per_N": {"d11": 0.0, "d14": 1.0, "d15": 5.3, "d22": 0.1, "d31": 19.7, "d33": -48.9}, "elastic_constants_GPa": {"C11": 126, "C12": 42.2, "C13": 58.1, "C33": 85.8, "C44": 44.9, "C14": 1.9, "C15": -1.5}}, "ground_state": {"method": "r²SCAN", "program": "dft", "energy_above_hull_meV_per_atom": 0, "magnetic_order": "antiferromagnetic"}, "notes_on_the_results": {"notes": ["Perturbation theory here doesn't take r²SCAN with spin, so the electronic permittivity, on which k² and g rest in part, is PBEsol+U's. HSE06 gave no electronic permittivity. The electrons settled in another magnetic state. So PBEsol stood in for HSE06, with a U of 3.9 eV on Mn. In our tests PBEsol+U's value was 8 to 34% above HSE06's in seven magnets, and 81% in one with a narrow gap, so it doesn't compare well with another crystal's in HSE06.", "The longitudinal e is largest in size along c, at −1.90 C/m². Of that, −0.16 comes from the electrons with the atoms held, and −1.74 from the atoms' shifts.", "A plate's most nearly longitudinal thickness vibration has a coupling k² of up to 18.4%, with the plate's normal along c. Along it, the static permittivity with the cell held is 21.0, and the stiffness against stretching is 86 GPa. A shear thickness vibration's k² is up to 21.7%, with the normal along (x, y, z) = (0.40, 0.40, 0.82). Its motion is along (x, y, z) = (−0.52, −0.52, 0.68), with an e of 1.07 C/m² in size and a stiffness at zero field of 24.2 GPa. The static permittivity along that normal is 19.2.", "In a film that its substrate holds in the plane, the transverse coefficient e₃₁,f, which is the charge on its faces for a stretch in the plane, is up to 1.78 C/m² in size, with the film's normal along (x, y, z) = (0.00, −0.20, 0.98). With that normal, e₃₁,f is +1.77 C/m² for a stretch along (x, y, z) = (1.00, 0.06, 0.01), against +1.58 for one across that. Of the +1.77, +0.16 comes from the electrons with the atoms held, and +1.61 from the atoms' shifts. The harvesting figure e₃₁,f²/ε is up to 13.7 GPa, with the normal along (x, y, z) = (0.11, 0.11, 0.99), where the film's relative permittivity is 25.9.", "In size, the largest longitudinal d is 48.9 pC/N, along c. The largest voltage coefficient g of a plate with electrodes on its faces, which is d over the free crystal's permittivity, both along its normal, is 165 mV m/N, along c. The largest shear coefficient of any cut is 53.9 pC/N in size, with the field along any direction 35° from c, and the shear in a plane that contains the field. The hydrostatic coefficient, which is the polarisation that an equal pressure on all sides gives, is 9.4 pC/N in size. For a field along the polar axis, in whichever sense gives the larger result, the least of the three principal strain coefficients is −19.8 pC/N.", "For comparison, the crystal was relaxed again and calculated wholly in PBEsol, with a U of 3.9 eV on Mn. Its volume there is 3.7% smaller. Its gap on the k-mesh is then 1.66 eV. That gives a largest longitudinal e of 1.18 C/m² and d of 19.9 pC/N. That relaxation, and any run in PBEsol with phonons or Berry phases, count in this record's times, but not in its values.", "The remaining notes are on the crystal's structure and ground state.", "Without a U, the gap in r²SCAN of a compound with moments on an open d shell can be several times too narrow."]}, "run_times": {"this_property": ["r²SCAN finite-difference Γ-point phonons with their ground state (46 atoms, 3×3×3 k-mesh, spin-polarised): 2.6 h on 16 vCPUs (AMD EPYC).", "r²SCAN single point with Berry-phase polarisation, 152 runs (46 atoms, spin-polarised): from 38 s to 2.0 min (both of those: 3×3×3 k-mesh) on 16 vCPUs, summing to 2.6 h.", "HSE06 single point (46 atoms, 8 k-points, spin-polarised): 2.5 min on 16 vCPUs (AMD EPYC).", "HSE06 DFPT permittivity and Born charges with their ground state (46 atoms, 8 k-points, spin-polarised): 5.1 h on 32 vCPUs (AMD EPYC).", "PBEsol+U single point, 3 runs (46 atoms, spin-polarised): from 18 s (12 k-points) to 61 s (48 k-points) on 16 vCPUs (AMD EPYC), summing to 2.1 min.", "PBEsol+U single point with band energies, 6 runs (46 atoms, 48 k-points, spin-polarised): from 93 s (bands at 15 k-points) to 3.4 min (bands at 82 k-points) on 16 vCPUs (AMD EPYC), summing to 15 min.", "PBEsol+U DFPT permittivity and Born charges with their ground state (46 atoms, 3×3×3 k-mesh, further k-points of its own for the field's response, spin-polarised): 6.8 min on 16 vCPUs (AMD EPYC).", "PBEsol+U relaxation (46 atoms, 12 k-points, spin-polarised, 7 steps): 46 s on 16 vCPUs (AMD EPYC).", "PBEsol+U DFPT Γ-point phonons, permittivity and Born charges with their ground state (46 atoms, 3×3×3 k-mesh, further k-points of its own for the field's response, spin-polarised): 65 min on 16 vCPUs (AMD EPYC).", "PBEsol+U single point with Berry-phase polarisation, 13 runs (46 atoms, 36 k-points, spin-polarised): 38 to 84 s each on 16 vCPUs (AMD EPYC), summing to 13 min.", "Together these used 274 vCPU-hours."]}}